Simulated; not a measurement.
{"material": "PtSi on CdTe(110)", "family": "semiconductors under one contact", "design": {"semiconductor": "CdTe", "face": "(110)", "contact": "PtSi"}, "name": "PtSi on CdTe(110)", "semiconductor": "CdTe", "semiconductor_face": "(110)", "contact": "PtSi", "contact_structure": "MnP type", "contact_space_group": "Pnma", "spin": "none, so any magnetic order is left out", "terminating_element": null, "segregated_element": null, "method": "Periodic cells of alternating semiconductor and contact, each with two interfaces and its own orientation of the contact, which takes the strain. The learned potential PET-MAD chose each cell's endings and arrangement. Our DFT code then relaxed all but the semiconductor's middle in r²SCAN (PAW, 480 eV). A barrier joins r²SCAN's Fermi level to the bulk's HSE06 band edges through the electrostatic potential in that middle, with spin–orbit coupling in the valence edge. It and the interface energy are means of the cell's two interfaces. The interface energy is against the bulk semiconductor and the strained contact, whose strain energy is the learned potential's, at the chemical potentials given, which are in the middle of any range that is left free, and against the pure element for any added atoms. That with no reservoir has each cell at the potentials that favour it least, of those that the two crystals allow. A relaxation has settled once its forces are under 0.12 eV/Å and the next step promises under 0.03 eV, or once they are under 0.35 eV/Å and two steps have gained under 0.03 eV.", "check_against_measurements": {"summary": "The calculated electron barriers were compared with 84 published values, for cleanly laid metals and a few silicides on 16 semiconductors, and their difference between two semiconductors under one contact was 0.42 eV off (root mean square), or 0.38 eV without two partly finished cases. Diamond, SiC, GaN and ZnO were then set aside, as their barriers had been 0.6 to 1.2 eV off in separate checks of changing the contact, and on the other eleven it was 0.30 eV off, against 0.58 eV for predicting none, with barriers that were 0.16 eV too low on average, and nearly 0.4 eV on ZnS, ZnTe and CdTe. The difference between two contacts on one III–V crystal was worse than predicting none, and so was that between two nitrides or other such compounds on Si or Ge. On Ge, counting a later comparison, six of the seven contacts that were calculated under 0.35 eV measure 0.49 to 0.60. The ordered alloys, InAs, GaSb, AlSb, AlP, BP, BAs, BeTe, CdSe, the polar faces of CdS, compound contacts on any of these but Si and Ge, hole barriers, interface energies and the effect of changing the face are unchecked.", "properties": {"electron barrier": {"bar": "missed, with an error in a change of 0.42 eV, against a bar of 0.40 and 1.50 for predicting no change, once two partly finished cases are counted", "least_change_taken_as_resolved": "0.45 eV"}}, "failed": {"a barrier's change between two contacts on one III–V crystal": "an error in a change of 0.22 eV, against a bar of 0.40 and 0.17 for predicting no change", "a barrier's change between two nitrides or other such compounds on Si or Ge": "an error in a change of 0.36 eV, against a bar of 0.40 and 0.26 for predicting no change"}}, "notes": ["every interface is clean and at 0 K; the search lets the outer 3 to 4 Å of each crystal mix, which for a reactive metal can take up most or all of the contact, as that may be only 11 Å thick", "the search is short and can miss the lowest arrangement, and the barriers have no image lowering or band bending", "the k-mesh is shifted to leave out the zone's centre, so states at a band's very edge aren't sampled; a negative barrier means that the Fermi level lies in the band, and its size is rough", "VASP supplied the band edges' small steps from the k-mesh to the true extrema, and the spin–orbit shift"], "electron_barrier_eV": 0.2, "hole_barrier_eV": 1.04, "hse06_band_gap_eV": 1.24, "interface_energy_J_per_m2": 0.81, "interface_energy_with_no_reservoir_J_per_m2": 1.17, "values_are": "means over the cells", "cells_without_a_result": 0, "barrier_standard_error_eV": 0.1, "barrier_standard_error_is": "from the 0.14 eV by which such a contact's cells usually scatter", "chemical_potentials_against_the_elements_eV": {"Cd": -0.57, "Te": -0.57, "Pt": -0.69, "Si": -0.69}, "cells": [{"contact_face": "(001)", "contact_strains_percent": [4.8, -4.6], "area_angstrom2": 60.9, "formula": "Cd26Pt30Si24Te26", "electron_barrier_eV": 0.18, "hole_barrier_eV": 1.06, "interface_energy_J_per_m2": 0.69, "k_mesh": [4, 4, 1], "largest_force_eV_per_angstrom": 0.037, "relaxation_settled": true, "thickest_mixed_layer_angstrom": 0.0, "contact_atoms": 54, "contact_atoms_over_3.6_angstrom_from_the_semiconductors": 36, "structure_from_the_learned_potential": {"lattice_angstrom": [[0.0, 6.561, 0.0], [-9.278, 0.0, 0.0], [-0.009, -0.027, 43.6]], "species": ["Pt", "Pt", "Pt", "Si", "Si", "Si", "Si", "Si", "Si", "Pt", "Pt", "Pt", "Pt", "Pt", "Pt", "Te", "Cd", "Cd", "Te", "Cd", "Te", "Te", "Cd", "Te", "Cd", "Cd", "Te", "Te", "Te", "Cd", "Cd", "Te", "Te", "Cd", "Cd", "Te", "Te", "Cd", "Cd", "Te", "Te", "Cd", "Cd", "Te", "Te", "Cd", "Cd", "Te", "Te", "Cd", "Cd", "Te", "Te", "Cd", "Cd", "Te", "Cd", "Cd", "Te", "Cd", "Te", "Te", "Cd", "Te", "Cd", "Cd", "Te", "Pt", "Pt", "Pt", "Pt", "Pt", "Pt", "Si", "Si", "Si", "Si", "Si", "Si", "Pt", "Pt", "Pt", "Pt", "Pt", "Pt", "Si", "Si", "Si", "Si", "Si", "Si", "Pt", "Pt", "Pt", "Pt", "Pt", "Pt", "Si", "Si", "Si", "Si", "Si", "Si", "Pt", "Pt", "Pt"], "cartesian_positions_angstrom": [[-8.907, 4.714, -18.542], [-5.743, 0.377, -18.568], [-2.678, 2.565, -18.538], [-3.358, 6.65, -17.795], [-6.384, 4.392, -17.771], [-0.255, 2.227, -17.743], [-6.722, 1.623, -16.703], [-3.712, 3.856, -16.619], [-0.481, 5.966, -16.569], [-7.341, 5.887, -16.244], [-1.228, 3.664, -16.098], [-4.274, 1.479, -16.088], [-2.762, 5.838, -15.682], [-5.91, 3.568, -15.606], [-8.868, 1.481, -15.598], [-2.135, 1.731, -14.301], [-8.498, 4.387, -14.305], [-5.326, 6.061, -14.288], [-6.948, 1.906, -13.515], [-2.35, 3.284, -11.722], [-4.651, 4.986, -11.685], [-0.076, 4.995, -11.663], [-7.011, 3.489, -11.136], [-2.326, 1.707, -9.353], [-4.562, 6.554, -9.316], [-0.024, 0.082, -9.275], [-6.92, 1.589, -9.113], [-4.62, 4.938, -6.979], [-0.019, 4.941, -6.992], [-2.32, 3.275, -6.954], [-6.957, 3.343, -6.879], [-2.32, 1.64, -4.639], [-6.959, 1.64, -4.639], [0.0, 0.0, -4.639], [-4.639, 0.0, -4.639], [0.0, 4.92, -2.32], [-4.639, 4.92, -2.32], [-6.959, 3.28, -2.32], [-2.32, 3.28, -2.32], [-6.959, 1.64, 0.0], [-2.32, 1.64, 0.0], [-4.639, 0.0, 0.0], [0.0, 0.0, 0.0], [-4.639, 4.92, 2.32], [0.0, 4.92, 2.32], [-2.32, 3.28, 2.32], [-6.959, 3.28, 2.32], [-2.32, 1.64, 4.639], [-6.959, 1.64, 4.639], [0.0, 0.0, 4.639], [-4.639, 0.0, 4.639], [0.025, 4.935, 6.976], [-4.654, 4.942, 6.992], [-6.952, 3.273, 6.957], [-2.315, 3.343, 6.882], [-2.276, 1.584, 9.111], [-4.659, 0.078, 9.281], [-9.194, 6.552, 9.313], [-6.959, 1.706, 9.352], [-2.351, 3.489, 11.129], [-4.698, 4.983, 11.66], [-9.274, 4.987, 11.682], [-6.977, 3.282, 11.723], [-2.274, 1.91, 13.514], [-0.683, 6.046, 14.298], [-3.863, 4.361, 14.312], [-6.739, 1.732, 14.293], [-4.194, 1.492, 15.601], [-1.255, 3.56, 15.602], [-7.379, 5.839, 15.677], [-8.921, 1.458, 16.071], [-5.889, 3.631, 16.108], [-2.729, 5.854, 16.253], [-5.129, 5.968, 16.574], [-8.347, 3.853, 16.614], [-2.057, 1.592, 16.709], [-4.834, 2.244, 17.748], [-1.662, 4.418, 17.767], [-7.952, 0.122, 17.79], [-4.378, 4.623, 18.526], [-7.415, 2.484, 18.547], [-1.218, 0.276, 18.595], [-5.746, 0.378, 19.01], [-2.626, 2.577, 19.029], [-8.814, 4.763, 19.036], [-0.221, 2.241, 19.775], [-6.427, 4.439, 19.759], [-3.349, 6.593, 19.738], [-6.807, 1.658, 20.816], [-3.731, 3.86, 20.798], [-0.609, 6.036, 20.853], [-1.094, 3.683, 21.525], [-7.283, 5.872, 21.524], [-4.169, 1.507, 21.501], [-9.014, 1.364, 22.109], [-5.938, 3.537, 22.075], [-2.846, 5.724, 22.073], [-8.309, 3.884, 22.783], [-5.209, 6.08, 22.76], [-2.114, 1.687, 22.785], [-7.967, 0.038, 23.868], [-4.846, 2.252, 23.825], [-1.784, 4.442, 23.847], [-7.445, 2.44, 24.573], [-4.346, 4.633, 24.55], [-1.27, 0.259, 24.594]]}, "structure_relaxed_in_r2scan": {"lattice_angstrom": [[0.0, 6.561, 0.0], [-9.278, 0.0, 0.0], [0.007, -0.001, 43.483]], "species": ["Pt", "Pt", "Pt", "Si", "Si", "Si", "Si", "Si", "Si", "Pt", "Pt", "Pt", "Pt", "Pt", "Pt", "Te", "Cd", "Cd", "Te", "Cd", "Te", "Te", "Cd", "Te", "Cd", "Cd", "Te", "Te", "Te", "Cd", "Cd", "Te", "Te", "Cd", "Cd", "Te", "Te", "Cd", "Cd", "Te", "Te", "Cd", "Cd", "Te", "Te", "Cd", "Cd", "Te", "Te", "Cd", "Cd", "Te", "Te", "Cd", "Cd", "Te", "Cd", "Cd", "Te", "Cd", "Te", "Te", "Cd", "Te", "Cd", "Cd", "Te", "Pt", "Pt", "Pt", "Pt", "Pt", "Pt", "Si", "Si", "Si", "Si", "Si", "Si", "Pt", "Pt", "Pt", "Pt", "Pt", "Pt", "Si", "Si", "Si", "Si", "Si", "Si", "Pt", "Pt", "Pt", "Pt", "Pt", "Pt", "Si", "Si", "Si", "Si", "Si", "Si", "Pt", "Pt", "Pt"], "cartesian_positions_angstrom": [[-8.9, 4.753, -18.507], [-5.725, 0.42, -18.516], [-2.673, 2.605, -18.49], [-3.375, 6.505, -17.775], [-6.424, 4.275, -17.723], [-0.268, 2.097, -17.71], [-6.73, 1.621, -16.672], [-3.722, 3.845, -16.579], [-0.494, 5.978, -16.549], [-7.348, 5.874, -16.302], [-1.2, 3.666, -16.198], [-4.259, 1.473, -16.186], [-2.752, 5.821, -15.626], [-5.918, 3.522, -15.529], [-8.873, 1.446, -15.517], [-2.146, 1.78, -14.378], [-8.448, 4.346, -14.362], [-5.36, 6.032, -14.331], [-6.996, 1.817, -13.457], [-2.359, 3.319, -11.733], [-4.656, 4.997, -11.659], [-0.082, 5.021, -11.713], [-7.032, 3.511, -11.163], [-2.327, 1.704, -9.365], [-4.578, 6.558, -9.312], [-0.028, 0.072, -9.308], [-6.934, 1.601, -9.123], [-4.619, 4.934, -6.967], [-0.022, 4.947, -6.994], [-2.318, 3.269, -6.976], [-6.965, 3.343, -6.896], [-2.32, 1.64, -4.639], [-6.959, 1.64, -4.639], [0.0, 0.0, -4.639], [-4.639, 0.0, -4.639], [0.0, 4.92, -2.32], [-4.639, 4.92, -2.32], [-6.959, 3.28, -2.32], [-2.32, 3.28, -2.32], [-6.959, 1.64, 0.0], [-2.32, 1.64, 0.0], [-4.639, 0.0, 0.0], [0.0, 0.0, 0.0], [-4.639, 4.92, 2.32], [0.0, 4.92, 2.32], [-2.32, 3.28, 2.32], [-6.959, 3.28, 2.32], [-2.32, 1.64, 4.639], [-6.959, 1.64, 4.639], [0.0, 0.0, 4.639], [-4.639, 0.0, 4.639], [0.021, 4.931, 6.967], [-4.658, 4.948, 6.998], [-6.953, 3.268, 6.978], [-2.325, 3.337, 6.902], [-2.293, 1.599, 9.136], [-4.668, 0.072, 9.313], [-9.215, 6.554, 9.311], [-6.966, 1.704, 9.37], [-2.368, 3.51, 11.176], [-4.713, 5.003, 11.713], [-9.284, 5.01, 11.668], [-7.0, 3.312, 11.747], [-2.311, 1.847, 13.494], [-0.716, 6.021, 14.357], [-3.835, 4.34, 14.369], [-6.773, 1.778, 14.392], [-4.222, 1.474, 15.56], [-1.28, 3.518, 15.559], [-7.388, 5.815, 15.655], [-8.943, 1.442, 16.214], [-5.889, 3.627, 16.218], [-2.761, 5.845, 16.31], [-5.158, 5.974, 16.575], [-8.37, 3.825, 16.597], [-2.094, 1.602, 16.709], [-4.75, 2.223, 17.752], [-1.595, 4.406, 17.745], [-7.832, 0.077, 17.801], [-4.44, 4.626, 18.52], [-7.471, 2.49, 18.533], [-1.255, 0.275, 18.548], [-5.701, 0.448, 19.056], [-2.588, 2.636, 19.048], [-8.77, 4.832, 19.068], [-0.216, 2.161, 19.772], [-6.428, 4.341, 19.78], [-3.332, 6.512, 19.718], [-6.852, 1.692, 20.797], [-3.761, 3.877, 20.779], [-0.644, 6.06, 20.814], [-1.064, 3.678, 21.416], [-7.24, 5.888, 21.432], [-4.132, 1.499, 21.39], [-9.04, 1.317, 22.118], [-5.949, 3.507, 22.102], [-2.839, 5.702, 22.077], [-8.32, 3.92, 22.713], [-5.209, 6.13, 22.704], [-2.135, 1.749, 22.728], [-7.893, 0.019, 23.791], [-4.754, 2.218, 23.73], [-1.722, 4.403, 23.758], [-7.524, 2.427, 24.453], [-4.432, 4.616, 24.441], [-1.344, 0.245, 24.465]]}}, {"contact_face": "(101)", "contact_strains_percent": [4.8, -1.8], "area_angstrom2": 91.3, "formula": "Cd38Pt49Si48Te36", "electron_barrier_eV": 0.23, "hole_barrier_eV": 1.02, "interface_energy_J_per_m2": 0.94, "rough_electron_barriers_at_the_semiconductors_upper_and_lower_faces_from_the_field_in_its_middle_eV": [0.29, 0.17], "k_mesh": [4, 2, 1], "largest_force_eV_per_angstrom": 0.1, "relaxation_settled": true, "thickest_mixed_layer_angstrom": 0.0, "contact_atoms": 97, "contact_atoms_over_3.6_angstrom_from_the_semiconductors": 69, "structure_from_the_learned_potential": {"lattice_angstrom": [[4.639, 6.561, 0.0], [-9.278, 6.561, 0.0], [-1.212, 1.653, 44.604]], "species": ["Pt", "Pt", "Pt", "Pt", "Pt", "Pt", "Si", "Si", "Si", "Si", "Si", "Si", "Si", "Si", "Si", "Si", "Pt", "Si", "Si", "Pt", "Pt", "Pt", "Pt", "Pt", "Cd", "Cd", "Te", "Cd", "Cd", "Te", "Te", "Cd", "Te", "Te", "Cd", "Te", "Cd", "Te", "Te", "Te", "Cd", "Cd", "Cd", "Te", "Te", "Te", "Cd", "Cd", "Cd", "Te", "Te", "Te", "Cd", "Cd", "Cd", "Te", "Te", "Te", "Cd", "Cd", "Cd", "Te", "Te", "Te", "Cd", "Cd", "Cd", "Te", "Te", "Te", "Cd", "Cd", "Cd", "Te", "Te", "Te", "Cd", "Cd", "Cd", "Cd", "Cd", "Te", "Te", "Cd", "Te", "Te", "Cd", "Cd", "Te", "Te", "Cd", "Te", "Cd", "Te", "Te", "Cd", "Cd", "Cd", "Pt", "Si", "Pt", "Pt", "Pt", "Pt", "Pt", "Si", "Pt", "Si", "Si", "Si", "Si", "Si", "Si", "Si", "Si", "Si", "Si", "Pt", "Pt", "Pt", "Pt", "Pt", "Pt", "Pt", "Pt", "Pt", "Pt", "Pt", "Pt", "Si", "Si", "Si", "Si", "Si", "Si", "Si", "Si", "Si", "Si", "Si", "Si", "Pt", "Pt", "Pt", "Pt", "Pt", "Pt", "Pt", "Pt", "Pt", "Pt", "Pt", "Pt", "Si", "Si", "Si", "Si", "Si", "Si", "Si", "Si", "Si", "Si", "Si", "Si", "Pt", "Pt", "Pt", "Pt", "Pt", "Pt"], "cartesian_positions_angstrom": [[-4.184, 3.069, -16.43], [-6.183, 9.399, -16.433], [-7.28, 5.24, -16.438], [-1.076, 0.893, -16.399], [-0.006, 5.014, -16.294], [-3.134, 7.217, -16.297], [-7.836, 7.557, -16.227], [-4.774, 5.382, -16.201], [-1.642, 3.2, -16.11], [-4.986, 11.368, -15.511], [-1.96, 9.223, -15.411], [1.217, 6.994, -15.388], [1.637, 4.176, -14.665], [-1.559, 6.401, -14.58], [-4.72, 8.585, -14.52], [-3.521, 3.804, -14.186], [-7.227, 8.38, -14.062], [-6.64, 6.051, -14.072], [-0.347, 1.633, -14.02], [-0.213, 8.365, -13.987], [-4.185, 6.132, -13.993], [2.989, 6.144, -13.975], [-3.291, 10.544, -13.954], [-1.146, 3.98, -13.882], [1.034, 6.856, -12.151], [-1.681, 9.542, -11.94], [-4.943, 11.493, -11.926], [-2.786, 3.165, -11.581], [-6.899, 9.366, -11.596], [-4.586, 5.375, -11.448], [-0.093, 4.445, -11.29], [-4.559, 13.003, -9.5], [-2.206, 8.46, -9.338], [2.252, 7.997, -9.358], [-0.227, 6.479, -9.161], [-6.976, 8.14, -9.09], [-4.487, 6.854, -9.056], [-4.559, 4.946, -6.968], [-4.645, 11.524, -7.032], [-0.069, 4.85, -6.9], [-2.288, 9.945, -6.884], [-6.952, 9.91, -6.88], [-2.355, 3.166, -7.011], [-2.32, 8.201, -4.639], [-6.959, 8.201, -4.639], [-2.32, 1.64, -4.639], [-4.639, 6.561, -4.639], [-9.278, 6.561, -4.639], [0.0, 6.561, -4.639], [-4.639, 4.92, -2.32], [-4.639, 11.481, -2.32], [0.0, 4.92, -2.32], [-2.32, 9.841, -2.32], [-6.959, 9.841, -2.32], [-2.32, 3.28, -2.32], [-2.32, 8.201, 0.0], [-6.959, 8.201, 0.0], [-2.32, 1.64, 0.0], [-4.639, 6.561, 0.0], [-9.278, 6.561, 0.0], [0.0, 6.561, 0.0], [-4.639, 4.92, 2.32], [-4.639, 11.481, 2.32], [0.0, 4.92, 2.32], [-2.32, 9.841, 2.32], [-6.959, 9.841, 2.32], [-2.32, 3.28, 2.32], [-2.32, 8.201, 4.639], [-6.959, 8.201, 4.639], [-2.32, 1.64, 4.639], [-4.639, 6.561, 4.639], [-9.278, 6.561, 4.639], [0.0, 6.561, 4.639], [-4.648, 4.898, 6.971], [-4.608, 11.522, 6.982], [-0.001, 4.893, 6.916], [-2.334, 9.822, 6.97], [-6.911, 9.878, 6.913], [-2.33, 3.271, 6.959], [-0.07, 6.655, 9.119], [-9.174, 6.654, 9.263], [-6.854, 8.249, 9.232], [2.329, 8.158, 9.27], [-4.622, 6.488, 9.321], [-2.39, 8.222, 9.327], [-0.017, 4.866, 11.35], [-6.793, 10.042, 11.41], [-2.372, 3.242, 11.559], [-4.757, 4.739, 11.62], [-4.549, 11.696, 11.674], [-2.491, 9.745, 11.798], [-2.946, 7.418, 13.487], [-0.219, 6.329, 13.742], [-6.904, 8.527, 13.761], [1.995, 8.367, 14.18], [-8.592, 6.164, 14.259], [-0.081, 3.281, 14.314], [-5.004, 5.171, 14.444], [-1.882, 9.371, 14.938], [-3.893, 9.891, 16.195], [-0.927, 0.821, 16.205], [-6.27, 9.621, 16.211], [-3.982, 3.082, 16.225], [-0.164, 5.292, 16.26], [-3.413, 7.43, 16.281], [2.297, 5.395, 16.323], [-7.032, 5.221, 16.331], [-0.866, 7.641, 16.362], [-2.575, 4.992, 16.835], [0.459, 2.797, 16.982], [-5.747, 7.148, 16.972], [-8.516, 6.554, 17.673], [-2.298, 2.193, 17.72], [-5.316, 4.353, 17.745], [-5.832, 10.5, 18.4], [-2.768, 8.314, 18.441], [0.364, 6.125, 18.463], [-7.06, 8.372, 18.639], [-3.88, 6.144, 18.656], [-0.385, 8.529, 18.671], [-0.846, 3.995, 18.671], [-3.48, 10.692, 18.68], [2.717, 6.357, 18.674], [-5.594, 4.447, 20.165], [-8.694, 6.63, 20.144], [-2.512, 2.255, 20.157], [-4.534, 8.563, 20.232], [1.671, 4.203, 20.222], [-1.412, 6.387, 20.242], [-6.155, 6.768, 20.331], [0.048, 2.393, 20.34], [-3.032, 4.578, 20.345], [-3.223, 10.516, 21.084], [2.961, 6.147, 21.084], [-0.138, 8.337, 21.09], [-2.903, 7.751, 21.785], [-5.987, 9.941, 21.775], [0.212, 5.567, 21.783], [-4.975, 5.192, 22.456], [-8.065, 7.378, 22.444], [-1.881, 3.008, 22.458], [-1.433, 9.582, 22.649], [-4.515, 11.768, 22.639], [1.669, 7.4, 22.639], [-5.71, 7.612, 22.684], [0.475, 3.244, 22.677], [-2.62, 5.429, 22.686], [-3.205, 7.867, 24.208], [-6.3, 10.063, 24.184], [-0.114, 5.694, 24.196], [-6.721, 5.36, 24.247], [-0.529, 1.003, 24.233], [-3.636, 3.183, 24.242], [-3.768, 10.167, 24.425], [2.418, 5.801, 24.403], [-0.682, 7.992, 24.445], [-5.48, 7.353, 25.105], [0.695, 2.998, 25.096], [-2.404, 5.191, 25.105], [-5.093, 4.561, 25.785], [-8.193, 6.742, 25.774], [-2.027, 2.39, 25.795], [-2.558, 8.562, 26.578], [-5.633, 10.745, 26.511], [0.534, 6.385, 26.552], [-3.697, 6.441, 26.689], [-6.795, 8.619, 26.643], [-0.62, 4.256, 26.648], [-3.286, 10.993, 26.736], [2.905, 6.657, 26.678], [-0.187, 8.816, 26.747]]}, "structure_relaxed_in_r2scan": {"lattice_angstrom": [[4.639, 6.561, 0.0], [-9.278, 6.561, 0.0], [-1.182, 1.77, 44.581]], "species": ["Pt", "Pt", "Pt", "Pt", "Pt", "Pt", "Si", "Si", "Si", "Si", "Si", "Si", "Si", "Si", "Si", "Si", "Pt", "Si", "Si", "Pt", "Pt", "Pt", "Pt", "Pt", "Cd", "Cd", "Te", "Cd", "Cd", "Te", "Te", "Cd", "Te", "Te", "Cd", "Te", "Cd", "Te", "Te", "Te", "Cd", "Cd", "Cd", "Te", "Te", "Te", "Cd", "Cd", "Cd", "Te", "Te", "Te", "Cd", "Cd", "Cd", "Te", "Te", "Te", "Cd", "Cd", "Cd", "Te", "Te", "Te", "Cd", "Cd", "Cd", "Te", "Te", "Te", "Cd", "Cd", "Cd", "Te", "Te", "Te", "Cd", "Cd", "Cd", "Cd", "Cd", "Te", "Te", "Cd", "Te", "Te", "Cd", "Cd", "Te", "Te", "Cd", "Te", "Cd", "Te", "Te", "Cd", "Cd", "Cd", "Pt", "Si", "Pt", "Pt", "Pt", "Pt", "Pt", "Si", "Pt", "Si", "Si", "Si", "Si", "Si", "Si", "Si", "Si", "Si", "Si", "Pt", "Pt", "Pt", "Pt", "Pt", "Pt", "Pt", "Pt", "Pt", "Pt", "Pt", "Pt", "Si", "Si", "Si", "Si", "Si", "Si", "Si", "Si", "Si", "Si", "Si", "Si", "Pt", "Pt", "Pt", "Pt", "Pt", "Pt", "Pt", "Pt", "Pt", "Pt", "Pt", "Pt", "Si", "Si", "Si", "Si", "Si", "Si", "Si", "Si", "Si", "Si", "Si", "Si", "Pt", "Pt", "Pt", "Pt", "Pt", "Pt"], "cartesian_positions_angstrom": [[-4.165, 3.025, -16.423], [-6.17, 9.334, -16.42], [-7.28, 5.192, -16.436], [-1.062, 0.882, -16.396], [0.029, 4.965, -16.25], [-3.14, 7.186, -16.287], [-7.832, 7.523, -16.208], [-4.774, 5.355, -16.172], [-1.637, 3.192, -16.088], [-4.997, 11.322, -15.522], [-1.988, 9.19, -15.408], [1.196, 6.979, -15.4], [1.752, 4.16, -14.69], [-1.57, 6.399, -14.525], [-4.704, 8.589, -14.447], [-3.568, 3.822, -14.166], [-7.239, 8.366, -14.056], [-6.644, 6.041, -14.083], [-0.346, 1.662, -13.973], [-0.215, 8.373, -14.013], [-4.221, 6.13, -13.968], [3.039, 6.166, -14.014], [-3.305, 10.56, -13.96], [-1.22, 3.972, -13.854], [1.012, 6.774, -12.245], [-1.642, 9.569, -11.979], [-4.921, 11.538, -11.954], [-2.817, 3.08, -11.622], [-6.907, 9.416, -11.637], [-4.548, 5.363, -11.378], [-0.14, 4.45, -11.25], [-4.546, 13.056, -9.517], [-2.226, 8.493, -9.343], [2.248, 8.007, -9.334], [-0.254, 6.5, -9.197], [-6.96, 8.187, -9.106], [-4.489, 6.862, -9.037], [-4.559, 4.946, -6.943], [-4.642, 11.546, -7.035], [-0.062, 4.88, -6.907], [-2.295, 9.95, -6.899], [-6.952, 9.92, -6.897], [-2.338, 3.183, -7.025], [-2.32, 8.201, -4.639], [-6.959, 8.201, -4.639], [-2.32, 1.64, -4.639], [-4.639, 6.561, -4.639], [-9.278, 6.561, -4.639], [0.0, 6.561, -4.639], [-4.639, 4.92, -2.32], [-4.639, 11.481, -2.32], [0.0, 4.92, -2.32], [-2.32, 9.841, -2.32], [-6.959, 9.841, -2.32], [-2.32, 3.28, -2.32], [-2.32, 8.201, 0.0], [-6.959, 8.201, 0.0], [-2.32, 1.64, 0.0], [-4.639, 6.561, 0.0], [-9.278, 6.561, 0.0], [0.0, 6.561, 0.0], [-4.639, 4.92, 2.32], [-4.639, 11.481, 2.32], [0.0, 4.92, 2.32], [-2.32, 9.841, 2.32], [-6.959, 9.841, 2.32], [-2.32, 3.28, 2.32], [-2.32, 8.201, 4.639], [-6.959, 8.201, 4.639], [-2.32, 1.64, 4.639], [-4.639, 6.561, 4.639], [-9.278, 6.561, 4.639], [0.0, 6.561, 4.639], [-4.642, 4.903, 6.97], [-4.611, 11.522, 6.98], [0.002, 4.901, 6.911], [-2.334, 9.816, 6.995], [-6.914, 9.868, 6.939], [-2.324, 3.27, 6.979], [-0.084, 6.678, 9.114], [-9.18, 6.634, 9.288], [-6.853, 8.23, 9.24], [2.331, 8.159, 9.285], [-4.596, 6.492, 9.335], [-2.383, 8.261, 9.372], [0.003, 4.837, 11.268], [-6.786, 10.025, 11.432], [-2.356, 3.248, 11.592], [-4.726, 4.756, 11.63], [-4.556, 11.693, 11.696], [-2.458, 9.777, 11.92], [-2.886, 7.364, 13.462], [-0.217, 6.212, 13.716], [-6.917, 8.495, 13.766], [1.95, 8.3, 14.21], [-8.637, 6.153, 14.319], [-0.114, 3.245, 14.358], [-5.007, 5.151, 14.503], [-1.959, 9.358, 14.93], [-3.97, 9.867, 16.167], [-0.988, 0.795, 16.245], [-6.357, 9.638, 16.212], [-4.012, 3.029, 16.244], [-0.207, 5.286, 16.264], [-3.429, 7.388, 16.26], [2.253, 5.385, 16.302], [-7.057, 5.178, 16.344], [-0.899, 7.637, 16.342], [-2.618, 4.95, 16.801], [0.414, 2.742, 16.99], [-5.776, 7.125, 16.898], [-8.53, 6.52, 17.675], [-2.334, 2.187, 17.747], [-5.331, 4.345, 17.762], [-5.878, 10.479, 18.404], [-2.786, 8.306, 18.404], [0.324, 6.106, 18.456], [-7.077, 8.348, 18.612], [-3.889, 6.135, 18.648], [-0.394, 8.505, 18.681], [-0.871, 3.982, 18.659], [-3.526, 10.664, 18.677], [2.676, 6.336, 18.678], [-5.606, 4.44, 20.166], [-8.699, 6.622, 20.148], [-2.513, 2.244, 20.182], [-4.529, 8.545, 20.243], [1.662, 4.187, 20.238], [-1.414, 6.365, 20.257], [-6.159, 6.767, 20.292], [0.044, 2.391, 20.318], [-3.046, 4.573, 20.334], [-3.232, 10.513, 21.055], [2.948, 6.148, 21.057], [-0.147, 8.325, 21.076], [-2.9, 7.73, 21.786], [-5.976, 9.921, 21.76], [0.208, 5.546, 21.788], [-4.976, 5.178, 22.451], [-8.06, 7.371, 22.442], [-1.881, 2.999, 22.471], [-1.454, 9.583, 22.629], [-4.529, 11.776, 22.61], [1.652, 7.404, 22.628], [-5.694, 7.593, 22.664], [0.487, 3.228, 22.674], [-2.613, 5.412, 22.682], [-3.166, 7.894, 24.208], [-6.253, 10.098, 24.168], [-0.075, 5.725, 24.192], [-6.711, 5.402, 24.239], [-0.518, 1.047, 24.227], [-3.633, 3.238, 24.253], [-3.737, 10.203, 24.412], [2.446, 5.84, 24.394], [-0.648, 8.028, 24.434], [-5.444, 7.383, 25.083], [0.742, 3.026, 25.079], [-2.363, 5.234, 25.095], [-5.087, 4.614, 25.793], [-8.171, 6.792, 25.774], [-2.011, 2.433, 25.799], [-2.535, 8.608, 26.601], [-5.604, 10.791, 26.51], [0.556, 6.435, 26.563], [-3.658, 6.49, 26.664], [-6.757, 8.663, 26.606], [-0.579, 4.293, 26.605], [-3.24, 11.042, 26.711], [2.937, 6.702, 26.651], [-0.16, 8.864, 26.719]]}}], "notes_on_the_results": {"notes": ["the search could add or remove atoms at the chemical potentials given, as if from a reservoir, and the interface energy includes what that gained; had the two crystals been their only source, with pure elements left over, the same cells would give 1.17 J/m², or less if those elements reacted in turn", "the calculated gap is 0.2 to 0.4 eV narrower than the measured one"]}, "run_times": ["structure search with the learned potential PET-MAD, 2 runs (106 to 171 atoms): 627 to 802 s each on 16 vCPUs (AMD EPYC).", "r²SCAN relaxation in our DFT code, 2 runs (106 to 171 atoms): 211 to 216 s each on 16 vCPUs (AMD EPYC).", "r²SCAN single point in our DFT code (106 atoms): 750 s on 16 vCPUs (AMD EPYC).", "r²SCAN single point in our DFT code (171 atoms): 368 s on 60 vCPUs (AMD EPYC)."]}